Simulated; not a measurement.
{"formula": "BaSrAuSb", "space_group": "F-43m", "property": "phonon spectrum", "method": {"name": "harmonic phonons by finite displacements in r²SCAN+rVV10", "program": "The DFT code for the forces and phonopy 4.13 for the interpolation, with our own scripts for the force constants and sums", "known_error": "In our tests of r²SCAN on insulators without moments, the highest optical frequency at Γ, without any longitudinal shift, was typically 1.3% from the measured one (91 crystals) and the entropy at 298 K 1.2% (62), with nine in ten within about 6 and 4%, but one soft polar mode was 30% too low."}, "notes": ["The force constants are from frozen waves at 6 distinct wavevectors, on a superlattice that is at least 16 Å across.", "The LO–TO splitting is from Born charges and ε∞ found by perturbation theory with r²SCAN.", "The optical frequencies at Γ are without the shift of the longitudinal modes.", "The sums over the modes are given whether or not the crystal survives to each temperature, and leave out anharmonicity and thermal expansion.", "An instability between the calculated wavevectors could be missed, as could a weak one to a uniform strain.", "The Debye temperature is that of a Debye spectrum with the same mean frequency, and can lie far from the usual one, which rests on the sound waves.", "The dispersion's lines are in the reciprocal axes of the conventional cell, and run from Γ up to the wave that doubles the primitive cell. A point with * is interpolated, which is least sure for the lowest branches, and can make a real mode imaginary. At ζ = 0 the longitudinal modes have their shift for that direction.", "The values leave out spin–orbit coupling.", "The remaining notes are on the crystal's structure and ground state.", "Without spin–orbit coupling, a narrow gap in r²SCAN+rVV10 of a compound of Sb, Te, Hg or Tl can be too wide as well as too narrow."], "values": {"has_imaginary_modes": false, "highest_frequency_cm-1": 138, "optical_frequencies_at_gamma_cm-1": [45, 45, 45, 104, 104, 104, 109, 109, 109], "highest_longitudinal_frequency_at_gamma_cm-1": 138, "frequencies_at_zone_boundary_cm-1": {"L": [32, 32, 37, 60, 60, 86, 86, 86, 96, 110, 119, 119], "X": [34, 34, 38, 54, 54, 59, 69, 69, 100, 124, 124, 133]}, "dispersion_cm-1": {"(ζ, 0, 0)": {"ζ = 0": [0, 0, 0, 45, 45, 46, 104, 104, 104, 109, 109, 138], "ζ = 1/4*": [15, 15, 29, 45, 45, 53, 96, 96, 99, 116, 116, 138], "ζ = 1/2": [27, 27, 36, 47, 47, 75, 84, 84, 86, 121, 121, 138], "ζ = 3/4*": [33, 33, 37, 51, 51, 67, 74, 74, 94, 123, 123, 135], "ζ = 1": [34, 34, 38, 54, 54, 59, 69, 69, 100, 124, 124, 133]}, "(ζ, ζ, 0)": {"ζ = 0": [0, 0, 0, 45, 45, 46, 104, 104, 104, 109, 109, 138], "ζ = 1/4*": [21, 23, 33, 46, 49, 57, 88, 100, 102, 113, 115, 135], "ζ = 1/2": [31, 32, 36, 51, 58, 70, 87, 88, 106, 112, 118, 120], "ζ = 3/4*": [34, 35, 37, 58, 58, 62, 75, 79, 105, 112, 122, 128], "ζ = 1": [34, 34, 38, 54, 54, 59, 69, 69, 100, 124, 124, 133]}, "(ζ, ζ, ζ)": {"ζ = 0": [0, 0, 0, 45, 45, 46, 104, 104, 104, 109, 109, 138], "ζ = 1/8*": [15, 15, 25, 46, 46, 48, 101, 101, 101, 112, 112, 136], "ζ = 1/4*": [26, 26, 35, 50, 50, 62, 95, 95, 97, 116, 116, 130], "ζ = 3/8*": [31, 31, 37, 56, 56, 78, 89, 89, 96, 118, 118, 118], "ζ = 1/2": [32, 32, 37, 60, 60, 86, 86, 86, 96, 110, 119, 119]}}, "density_of_states": {"bin_width_cm-1": 10, "percent_of_modes": [0, 1, 3, 21, 3, 14, 5, 8, 9, 7, 5, 14, 8, 3]}, "mean_frequency_cm-1": 75, "mean_frequency_by_element_cm-1": {"Ba": 83, "Sr": 90, "Au": 36, "Sb": 93}, "debye_temperature_of_the_mean_frequency_K": 144, "widest_gap_cm-1": 7, "branch_groups": [{"branches": 3, "range_cm-1": [0, 38], "kinetic_energy_percent": {"Au": 90}}, {"branches": 9, "range_cm-1": [45, 138], "kinetic_energy_percent": {"Sr": 33, "Sb": 32, "Ba": 32}}], "zero_point_energy_meV_per_atom": 14.0, "vibrational_free_energy_meV_per_atom": {"50 K": 11, "100 K": 1, "200 K": -37, "298 K": -86, "600 K": -283, "1000 K": -604}, "vibrational_entropy_J_per_K_mol_atoms": {"50 K": 13.4, "100 K": 27.2, "200 K": 43.5, "298 K": 53.3, "600 K": 70.6, "1000 K": 83.3}, "isochoric_heat_capacity_J_per_K_mol_atoms": {"50 K": 16.9, "100 K": 22.3, "200 K": 24.2, "298 K": 24.6, "600 K": 24.9, "1000 K": 24.9}, "isochoric_specific_heat_at_298_K_J_per_g_K": 0.181, "mean_on_site_force_constant_N_per_m": {"Ba": 62, "Sr": 45, "Au": 16, "Sb": 67}, "rms_displacement_along_one_axis_at_298_K_Å": {"Ba": 0.115, "Sr": 0.123, "Au": 0.18, "Sb": 0.111}, "rms_displacement_along_one_axis_at_0_K_Å": {"Ba": 0.042, "Sr": 0.049, "Au": 0.05, "Sb": 0.042}}, "structure": {"cell": {"a": 8.028}, "sites": [["Ba", "4a", 0, 0, 0], ["Sr", "4b", 0.5, 0.5, 0.5], ["Au", "4c", 0.25, 0.25, 0.25], ["Sb", "4d", 0.75, 0.75, 0.75]], "relaxed_in": "r²SCAN+rVV10", "starting_structure": "a calculated one from the Alexandria database"}, "ground_state": {"method": "r²SCAN+rVV10", "program": "dft", "energy_above_hull_meV_per_atom": 29, "magnetic_order": "none"}, "notes_on_the_results": {"notes": ["The zone's boundary is listed only where a wave doubles the cell. The softest mode there has 95% of its kinetic energy on Au, and moves the atoms mostly across the wavevector. Au moves furthest."]}, "run_times": {"this_property": ["r²SCAN+rVV10 single point (4 atoms, 8×8×8 k-mesh): 11 s on 4 vCPUs (AMD EPYC).", "r²SCAN+rVV10 single point, 18 runs: from 12 s (4 atoms, 8×8×8 k-mesh) to 64 s (16 atoms, 128 k-points) on 16 vCPUs (AMD EPYC), summing to 8.9 min.", "r²SCAN DFPT permittivity and Born charges with their ground state (4 atoms, 6×6×6 k-mesh, 12×12×12 k-mesh for the density and further k-points of its own for the field's response): 2.0 min on 4 vCPUs (AMD EPYC).", "phonopy, phonon spectrum and thermal properties from given force constants (4 atoms): 2 s on 4 vCPUs (AMD EPYC).", "phonopy, phonon density of states from given force constants (4 atoms): 2 s on 4 vCPUs (AMD EPYC).", "phonopy, phonon dispersion from given force constants (4 atoms): 2 s on 4 vCPUs (AMD EPYC).", "Together these used 2.5 vCPU-hours."]}}